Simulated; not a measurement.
{"formula": "MnCr2TaO8", "space_group": "Cmmm", "property": "magnetic ground state among collinear orders", "method": {"name": "r²SCAN+U (U = 1.7 eV on Mn and 1 eV on Cr)", "program": "dft", "known_error": "On oxides and halides with a U in our tests, it told rightly whether a magnet has a net moment or is an antiferromagnet in 158 of 184, missed measured ordered moments by 0.3 μB on average, and gave an order to 10 of 11 that really have none. Its competing phases and elements may have used any of our builds. Put on one zero, their energies agreed within 0.13 meV per atom in nine of ten, but about one magnetic run in fifty ended in another state."}, "notes": ["The moments are spins alone, and a site's is that within a sphere whose radius is about 0.4 of its atom's shortest bond.", "A label such as O1 counts that element's sites, in the structure's order.", "The values with spin–orbit coupling rest on a further run, with no atom moved and the spins started along c. All the others leave it out.", "In our tests on oxides, the gap in r²SCAN with a U missed measured ones by 0.5 eV on average, and was about as often too wide as too narrow."], "caution": "Some of these results are doubtful; see the notes after them.", "structure": {"cell": {"a": 6.382, "b": 6.441, "c": 5.921}, "sites": [["Mn", "2a", 0, 0, 0], ["Cr", "4l", 0, 0.5, 0.2427], ["Ta", "2d", 0, 0, 0.5], ["O", "4g", 0.3017, 0, 0], ["O", "4h", 0.3087, 0, 0.5], ["O", "8n", 0, 0.1955, 0.2431]], "relaxed_in": "r²SCAN+U (U = 1.7 eV on Mn and 1 eV on Cr)", "starting_structure": "a calculated one from the Alexandria database"}, "values": {"magnetic_order": "antiferromagnetic", "kind_of_order_is_decided_in_this_method": false, "net_moment_μB_per_formula_unit": 0.0, "site_moments_μB": {"Mn": [2.55, -2.55], "Cr": [2.1, -2.1], "O1": [0.25, -0.25, 0.03, -0.03], "O2": [0.05, -0.05, 0.0]}, "with_spin_orbit": {"sizes_of_spin_moments_μB": {"Mn": 2.55, "Cr": 2.1, "O": {"from": 0.01, "to": 0.25}}}, "without_it_on_the_same_k_points": {"sizes_of_spin_moments_μB": {"Mn": 2.55, "Cr": 2.1, "O": {"from": 0.01, "to": 0.25}}}, "list_of_orders": [{"order": "parallel spins", "energy_meV_per_magnetic_atom": 0}, {"order": "Cr opposed to Mn (spins opposed in none of the Cr–Cr pairs at 2.89 Å, none at 3.05 Å, all of the Cr–Mn pairs at 3.50 Å and all at 3.53 Å)", "energy_meV_per_magnetic_atom": 1.5}, {"order": "the ground state's order (spins opposed in none of the Cr–Cr pairs at 2.89 Å, none at 3.05 Å, half of the Cr–Mn pairs at 3.50 Å and half at 3.53 Å)", "energy_meV_per_magnetic_atom": 13.0}, {"order": "spins opposed in all of the Cr–Cr pairs at 2.89 Å, none at 3.05 Å, half of the Cr–Mn pairs at 3.50 Å and half at 3.53 Å", "energy_meV_per_magnetic_atom": 57}]}, "ground_state": {"method": "r²SCAN+U", "program": "dft", "energy_above_hull_meV_per_atom": 32}, "notes_on_the_results": {"notes": ["By their coarse meshes of k-points, the list's energies can be several meV off.", "The magnetic order is undecided, since the lowest states are too close to rank with confidence. One of them has a net moment of 2.0 μB per formula unit, and the values are for another. Spins are parallel out to 3.05 Å, and opposed in half of the Cr–Mn pairs at 3.50 Å and in half at 3.53 Å. The spins form (110) layers 2.3 Å apart, two up and two down.", "This is the lowest state found from 16 collinear starts. The list's distances and energies, per Mn or Cr atom, are from rougher runs with fewer k-points, on the structure relaxed from parallel spins. With the two compared states relaxed and with the full k-points, this state lies 2.6 meV per Mn or Cr atom below parallel spins. The gap depends on the order: in r²SCAN+U and on the same k-points, another state, with a net moment of 2.0 μB per formula unit, has no gap. The list leaves out further states, from +14.2 up.", "In its magnetic order, a distortion strains the crystal by up to 0.2% and shifts atoms by up to 0.04 Å, which is averaged out in the structure that is given. Before that averaging, Mn has 6 O (1 at 1.85, 4 at 1.91 and 1 at 2.00 Å); Cr has 6 O (1 at 1.89, 2 at 1.95 and 3 at 1.96 Å).", "The electrons with a U may settle in several states, and this is the lowest that a search found in this cell."]}}